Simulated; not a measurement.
{"formula": "PdSbS", "space_group": "P2_13", "property": "relaxed structure and formation energy", "method": {"name": "r²SCAN", "program": "dft", "known_error": "On compounds other than oxides and halides in our tests, it missed measured formation enthalpies by 0.06 eV per atom and volumes by 1.6% on average. Its competing phases and elements may have used any of our builds. Put on one zero, their energies agreed within 0.13 meV per atom in nine of ten, but about one magnetic run in fifty ended in another state."}, "notes": ["A learned potential took the relaxation's first steps, and DFT finished it. No distortion of lower symmetry was looked for, except any that an order of spins or orbitals brings, so the crystal may be unstable against one.", "The values with spin–orbit coupling rest on a further run, with no atom moved. All the others leave it out.", "The hull is built from a list of measured and predicted phases of these elements, in the same method. Most of those were relaxed by a learned potential and then loosely by DFT, which in a few left the potential's cell as it was.", "In our tests the cohesive energies of 22 transition metals missed by 0.4 eV per atom on average, and a compound carries its elements' errors in proportion.", "The states at the Fermi level are averaged over about 0.1 eV."], "values": {"formation_energy_eV_per_atom": -0.447, "energy_above_hull_meV_per_atom": 0, "cohesive_energy_eV_per_atom": 3.65, "band_gap_eV": 0.0, "states_at_fermi_level_per_eV_per_atom": 0.35, "unenhanced_sommerfeld_coefficient_mJ_per_K2_per_mol_of_atoms": 0.83, "density_g_per_cm3": 7.1, "volume_Å3_per_atom": 20.28, "magnetic_order": "none", "formation_energy_with_spin_orbit_eV_per_atom": -0.442, "band_gap_with_spin_orbit_eV": 0.0, "states_at_fermi_level_with_spin_orbit_per_eV_per_atom": 0.36, "dimensions_of_bonding": 3, "is_polar": false, "nearest_neighbours_Å": {"Sb–S": 2.49, "Pd–S": 2.57}, "neighbours": {"Pd": "3 S at 2.57 Å and 3 Sb at 2.65 Å", "Sb": "1 S at 2.49 Å and 3 Pd at 2.65 Å [6 more S at 3.51 to 3.59 Å]", "S": "1 Sb at 2.49 Å and 3 Pd at 2.57 Å"}, "shortest_distances_of_other_pairs_Å": {"Sb–Sb": 3.82}, "lowest_mixture_of_other_formulas": [{"formula": "PdSb2S4", "space_group": "P2_1/c", "share_of_atoms": 0.467, "formation_energy_eV_per_atom": -0.359, "structure_is_by_analogy": true}, {"formula": "PdSb", "space_group": "P6_3/mmc", "share_of_atoms": 0.4, "formation_energy_eV_per_atom": -0.429, "structure_is_from": "the Materials Project"}, {"formula": "PdS", "space_group": "P4_2/m", "share_of_atoms": 0.133, "formation_energy_eV_per_atom": -0.467, "structure_is_from": "the Materials Project"}], "energy_above_that_mixture_meV_per_atom": -46}, "structure": {"cell": {"a": 6.244}, "sites": [["Pd", "4a", 0.0084, 0.0084, 0.0084], ["Sb", "4a", 0.3811, 0.3811, 0.3811], ["S", "4a", 0.6114, 0.6114, 0.6114]], "relaxed_in": "r²SCAN", "before_relaxation": {"source": "a calculated one from the Materials Project", "space_group": "P2_13", "cell": {"a": 6.275}, "sites": [["Pd", "4a", 0.0102, 0.0102, 0.0102], ["Sb", "4a", 0.3796, 0.3796, 0.3796], ["S", "4a", 0.6103, 0.6103, 0.6103]]}}, "notes_on_the_results": {"notes": ["Through its 3 S, Pd shares corners with 6 Pd (Pd–S–Pd 115°). That count leaves out Sb.", "The formation energy is relative to fcc Pd (ferromagnetic in r²SCAN, unlike the real metal; the moments lower that metal by about 10 meV per Pd atom), rhombohedral Sb and orthorhombic S₈.", "Learned potentials relaxed some other structures of this formula and put them higher, and DFT didn't calculate them. The nearest is in space group Pbcn, and is estimated to lie about 115 meV per atom higher.", "The relaxed crystal is itself among the listed phases, one from the Materials Project, and the Materials Project or the COD lists a sample in its space group.", "No lower state came from starting with parallel spins."]}, "run_times": {"relaxation_and_ground_state": ["r²SCAN single point, 5 runs (12 atoms): from 8 s (128 k-points, light settings) to 34 s (432 k-points) on 4 vCPUs (AMD EPYC), summing to 1.7 min.", "r²SCAN relaxation (12 atoms, 250 k-points, 5 steps): 7 s on 16 vCPUs (AMD EPYC).", "r²SCAN single point with band energies (12 atoms, 250 k-points, bands at 60 k-points): 10 s on 16 vCPUs (AMD EPYC).", "r²SCAN single point with density of states (12 atoms, 5×5×5 k-mesh, 10×10×10 k-mesh for the density of states): 9 s on 16 vCPUs (AMD EPYC).", "r²SCAN+SOC single point with density of states (12 atoms, 5×5×5 k-mesh, 10×10×10 k-mesh for the density of states): 31 s on 16 vCPUs (AMD EPYC).", "Together these used 22 vCPU-minutes."]}}